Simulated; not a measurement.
{"formula": "Zr3Co8Al", "space_group": "P3m1", "property": "magnetic ground state among collinear orders", "method": {"name": "r²SCAN", "program": "dft", "known_error": "On metals of V to Ni other than oxides and halides in our tests, it told rightly whether a magnet has a net moment or is an antiferromagnet in 82 of 96, made strong magnets' net moments 14% too large on average, and gave moments to 13 of 22 that have no magnetic order. Its competing phases and elements may have used any of our builds. Put on one zero, their energies agreed within 0.13 meV per atom in nine of ten, but about one magnetic run in fifty ended in another state."}, "notes": ["The moments are spins alone, and a site's is that within a sphere whose radius is about 0.4 of its atom's shortest bond.", "A label such as Zr1 counts that element's sites, in the structure's order.", "r²SCAN puts the magnetic metals Cr, Fe and Co too low in energy beside many of their compounds, so one that has been made can seem unstable, most of all where that element is among its competing phases.", "Plain r²SCAN's moments in the antiferromagnetic metals that we tested were about right where the measured ones are large, but 1 to 2 μB too high where those are about 2 μB or less. Plain r²SCAN also gives moments, small or large, to many metals that have no magnetic order."], "caution": "Some of these results are doubtful; see the notes after them.", "values": {"magnetic_order": "antiferromagnetic", "kind_of_order_is_decided_in_this_method": false, "net_moment_μB_per_formula_unit": 0.0, "site_moments_μB": {"Zr1": [0.3, -0.3], "Zr2": [0.04, -0.04], "Zr3": [0.25, -0.25], "Co1": [1.31, -1.31], "Co2": [1.63, -1.63], "Co3": [1.59, -1.59], "Co4": [1.71, -1.71]}, "list_of_orders": [{"order": "parallel spins", "energy_meV_per_magnetic_atom": 0}, {"order": "the ground state's order (spins opposed in none of the Co3–Co3 pairs at 2.38 Å, all of the Co1–Co3 pairs at 2.41 Å, none of the Co2–Co4 pairs at 2.41 Å and none of the Co2–Co3 pairs at 2.46 Å)", "energy_meV_per_magnetic_atom": 5.8}, {"order": "spins opposed in none of the Co3–Co3 pairs at 2.38 Å, none of the Co1–Co3 pairs at 2.41 Å, none of the Co2–Co4 pairs at 2.41 Å and all of the Co2–Co3 pairs at 2.46 Å", "energy_meV_per_magnetic_atom": 13.9}]}, "structure": {"cell": {"a": 4.809, "c": 8.113}, "sites": [["Zr", "1a", 0, 0, 0], ["Zr", "1a", 0, 0, 0.3802], ["Zr", "1b", "1/3", "2/3", 0.5253], ["Co", "1c", "2/3", "1/3", 0.4404], ["Co", "1c", "2/3", "1/3", 0.9409], ["Co", "3d", 0.4981, 0.5019, 0.1896], ["Co", "3d", 0.8352, 0.1648, 0.6981], ["Al", "1b", "1/3", "2/3", 0.8861]], "relaxed_in": "r²SCAN", "starting_structure": "a guess, made by putting other elements into another crystal's structure, and relaxing or resizing it with learned potentials"}, "ground_state": {"method": "r²SCAN", "program": "dft", "energy_above_hull_meV_per_atom": 76}, "notes_on_the_results": {"notes": ["By their coarse meshes of k-points, the list's energies can be several meV off.", "Another structure of this formula, one from the Materials Project in space group R3m, lies 11 meV per atom below the crystal.", "The magnetic order is undecided, since the lowest states are too close to rank with confidence. One of them has a net moment of 10.1 μB per formula unit, and the values are for another. Spins are parallel out to 2.43 Å, and opposed in all of the Co1–Co3 pairs at 2.47 Å and in none of the Co1–Co4 pairs at 2.52 Å.", "This is the lowest state found from 20 collinear starts. The list's distances and energies, per Co, are from rougher runs with fewer k-points, on the structure relaxed from parallel spins. With the two compared states relaxed and with the full k-points, this state lies 0.7 meV per Co below parallel spins. The list leaves out further states, from +20 up."]}}